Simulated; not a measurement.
{"formula": "Tm2S3", "space_group": "Ia-3", "property": "relaxed structure and ground state", "method": {"name": "optB88-vdW", "program": "VASP 6.6.1", "in_general": "The crystal is relaxed with density functional theory in VASP, a plane-wave PAW code, using optB88-vdW, a nonlocal van der Waals functional, with spin. DFT starts from a learned potential's guess (PET-MAD or PET-OMat) where that lies near the starting structure, and from the starting structure too where the guess goes far. A few collinear magnetic orders are tried wherever a moment survives, and the relaxation keeps the starting symmetry unless such an order lowers it. All this is at 0 K, for perfectly ordered crystals, without zero-point energy, spin–orbit coupling or a Hubbard U. VASP gives the energies, forces and stresses, and our own optimiser moves the atoms and the cell, with the stress corrected for the finite cutoff.", "caveats": ["Tm's empty 4f level may really lie below the conduction band, and narrow the gap.", "Holding 4f in the core can leave false steps in formation energy against La and Lu, which keep it in the valence. We haven't measured them in optB88-vdW. A frozen 4f shell overstates the lanthanides' contraction. In our r²SCAN tests against measured cells, insulators' volumes were typically 2% too large with Pr or Nd and 1 to 2% too small with Dy to Tm, against 0.5% too large with Y, La or Lu.", "Our PAW files hold the 4f electrons of Tm in the core, as those of a trivalent ion, so its 4f moments and levels are left out unless a method treats that shell by name."]}, "notes": ["Tm is calculated as trivalent, with its 4f electrons held in the core, so their moment and levels are left out."], "structure": {"cell": {"a": 12.506}, "sites": [["Tm", "8a", 0, 0, 0], ["Tm", "24d", 0.2984, 0, 0.25], ["S", "48e", 0.0888, 0.1441, 0.6333]], "relaxed_in": "optB88-vdW", "starting_structure": "a measured one from the Crystallography Open Database", "before_relaxation": {"space_group": "Ia-3", "cell": {"a": 12.489}, "sites": [["Tm", "8a", 0, 0, 0], ["Tm", "24d", 0.2978, 0, 0.25], ["S", "48e", 0.0891, 0.1438, 0.6334]]}}, "values": {"volume_Å3_per_atom": 24.45, "density_g_per_cm3": 5.9, "formation_energy_eV_per_atom": -2.234, "band_gap_eV": 2.25, "least_direct_gap_eV": 2.25, "magnetic_order_without_4f_moments": "none"}, "measured": ["Measured at an unlisted temperature: a = 12.489 Å (Zhurnal Neorganicheskoi Khimii 35, 869, 1990; COD 1537163). The relaxed volume is 0.4% larger. In the measured cell, the relaxed fractional coordinates put every atom within 0.01 Å of its measured place."], "notes_on_the_results": {"notes": ["Relaxed Tm₂S₃: space group Ia-3, 40 atoms in the primitive cell, 24.45 Å³ per atom, 5.90 g/cm³", "Neighbours: Tm1 has 6 S at 2.69 Å [TmS₆ octahedron, angles 83 to 97°]. Tm2 has 6 S (2 at 2.69 and 4 at 2.71 Å). S has 4 Tm (2 at 2.69 and 2 at 2.71 Å).", "Formation energy: −2.234 eV per atom, from hcp Tm (space group P6_3/mmc) and orthorhombic S₈ (space group Fddd).", "Holding 4f in the core can leave false steps in formation energy against La and Lu, which keep it in the valence. We haven't measured them in optB88-vdW. A frozen 4f shell overstates the lanthanides' contraction. In our r²SCAN tests against measured cells, insulators' volumes were typically 2% too large with Pr or Nd and 1 to 2% too small with Dy to Tm, against 0.5% too large with Y, La or Lu. Tm's empty 4f level may really lie below the conduction band, and narrow the gap.", "Magnetism: no moments survive from a start with parallel spins. Tm's 4f moment is left out, since its 4f electrons are held in the core.", "Band gap (optB88-vdW): 2.25 eV, direct, at Γ."]}, "run_times": {"this_calculation": ["The learned potential PET-OMat, first guess at the structure, which DFT may not use (40 atoms): 7 s on 4 vCPUs (Intel Xeon).", "VASP, optB88-vdW single point, 2 runs (40 atoms): 1.8 min (2×2×2 k-mesh, spin-polarised, light settings) and 2.5 min (3×3×3 k-mesh) on 32 vCPUs.", "The learned potential PET-OMat, finite-difference Hessian to precondition DFT's relaxation (40 atoms): 9 s on 4 vCPUs (Intel Xeon).", "VASP, optB88-vdW relaxation (40 atoms, 2×2×2 k-mesh, 3 steps): 4.3 min on 32 vCPUs (Intel Xeon).", "VASP, optB88-vdW single point with band energies (40 atoms, 3×3×3 k-mesh, bands at 10 k-points): 4.5 min on 32 vCPUs (Intel Xeon).", "Together these used 7.0 vCPU-hours."]}}